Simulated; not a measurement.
{"fragment": "CHC", "formula": "C2H", "covered_by": "CH3C*, 6 in the cell, or 6.0 a nm²", "face": "Rh(111)", "about": "Part of a network of reactions for the thermal atomic layer deposition of Rh on itself. The slab was cut from the crystal at rev-vdW-DF2's lattice (a = 3.811 Å), and is 6.6 Å thick, with its lowest 50% of atoms held. In rev-vdW-DF2's tests of this slab with Cl, CO and an adatom, a finer k-mesh than the energies' moved an energy of adsorption by up to 0.01 eV (0.6%), a wider cell (where the site was the same) by 0.04 eV (2.1%), and more held layers by 0.06 eV (3.0%), where the percentages are of those energies' mean size. The clean slab has no moment in rev-vdW-DF2, but r²SCAN+rVV10 has a magnetic state that is 3 meV an atom lower, which isn't used.", "method": "Plane-wave PAW DFT in our DFT code. rev-vdW-DF2 made the structures and vibrations, from starts that learned potentials proposed, and r²SCAN+rVV10, optB88-vdW and RPBE are single points on those structures. optB88-vdW is close kin to rev-vdW-DF2, so their agreement shows little. RPBE has no dispersion, so it binds large fragments too weakly, to the slab and to each other. A star marks what is adsorbed. Energies are electronic, with no zero-point energy unless they say so. PET-MAD ran with D3 dispersion. The slab is Rh64, with its lowest 32 atoms held, in a cell of 1.01 nm² by 22.5 Å, with a dipole correction. Its k-mesh is 2×2 shifted for structures and 3×3 shifted for energies, which are extrapolated from a Gaussian smearing of 0.2 eV. Each energy had a search for lower electronic states. rev-vdW-DF2's also tested for a magnet, and the other methods have spin only where it found one. In a bond or a structure the slab's atoms are marked (s) and the layer's (l), and z is from the slab's highest atom under the layer alone. Atoms count as bonded within 1.22 times the sum of their covalent radii plus 0.1 Å, and hollows of different stacking aren't told apart. Wavenumbers are with the slab held still, so by the reduced mass the stretch of a bond to one of its atoms is too low, by up to about half where that atom is much the lighter. The layer is held still too, so the stretch of a heavy atom's bond to one of its light atoms can be several times too low. The layer's copies are spectators, and whatever the equation names is added to them. Every structure has that same count, which stay whole on the slab but are arranged anew, and its energy is taken against the layer alone, as its own search arranged it, which needn't be the lowest way. What is added can squeeze the spectators into the rest of a small cell, which can cost more than on a wide face at this coverage. Only a metal atom that is added, bare or in a complex, may bond to spectators, and not if one of its ligands is their like. Any other bond to one counts as another species, and so as another step. Whether such a layer would form, or last at a process's temperature, isn't tested here.", "the_layer_alone_in_rev-vdW-DF2": {"copies_by_their_bonds": {"C to 3 Rh": 6}}, "known_errors": ["Against 9 binding energies of H, O and small molecules on Ru, Rh and Ir, derived from measurements, the mean absolute error was 0.33 eV (29% of the mean size) in rev-vdW-DF2, 0.49 (43%) in r²SCAN+rVV10, 0.33 (29%) in optB88-vdW and 0.29 (25%) in RPBE. In rev-vdW-DF2, all of them were too strong. RPBE's error is mostly that of NH₃ and two alkanes, which it binds too weakly or not at all. In rev-vdW-DF2, 7 differences between them of over 0.2 eV (0.61 on average) were 25% off, and 100% had the right sign. So rev-vdW-DF2 missed our pass mark (0.2 eV and 25%, with differences under 50% off and 85% right in sign). Trends between faces are barely tested. No measured case had a halogen, a precursor or a large ligand, or was on Mo or a compound.", "That check is of clean faces. Among spectators only two values were checked, water's binding among O on Ru and CO's barrier to burning among O on Rh (with 0.44 of a layer, against the measured 0.5), and the mean absolute error was 0.18 eV (20% of the mean size) in rev-vdW-DF2, 0.33 (37%) in r²SCAN+rVV10, 0.18 (21%) in optB88-vdW and 0.27 (30%) in RPBE. These are too few for a pass.", "A lower arrangement may exist. A fragment that is no step's reactant has seldom had such a start.", "Of 161 random states and tops on covered faces, a search twice as long from another seed found one lower by over 0.1 eV for 29 (18%), by 1.12 eV at most, and only a higher one for 25. It found one for 1 of the 2 that had none.", "In 14 random cases with no spin in the narrower cells, VASP's r²SCAN+rVV10 gave the saddles' heights over their two ends within 0.008 eV of this program's on average (1.0% of their mean size), and 0.04 eV at worst."], "search": "The learned potential PET-MAD relaxed 56 starts, and then 32 changes to the lowest. Some were set aside, as a spectator broke up (3 starts); it bonded to a spectator (1 start). Another learned potential relaxed the lowest again. DFT relaxed 5 of the proposed structures.", "reaction": "2 CH4(g) → CHC* + 3.5 H2(g)", "its_energy_eV": {"covered": {"rev-vdW-DF2": 2.88, "r²SCAN+rVV10": 3.05, "optB88-vdW": 2.97, "RPBE": 3.8, "range": "0.92 eV, 29% of their mean size (0.17 eV without RPBE)", "signs": "agree"}, "clean": {"rev-vdW-DF2": 2.44, "r²SCAN+rVV10": 2.57, "optB88-vdW": 2.57, "RPBE": 3.2}}, "rise_from_the_clean_face_eV": {"rev-vdW-DF2": 0.44, "r²SCAN+rVV10": 0.48, "optB88-vdW": 0.4, "RPBE": 0.6, "range": "0.20 eV, 42% of their mean size (0.08 eV without RPBE)", "signs": "agree"}, "in_rev-vdW-DF2": {"bonded": "C to 3 Rh; C to 2 Rh", "bonded_on_the_clean_face": "C to 3 Rh (×2)", "bonds_to_the_slab_Å": {"C1–Rh(s)": [1.95, 2.02, 2.08], "C2–Rh(s)": [2.1, 2.17]}, "own_bonds_Å": {"C1–C2": 1.39, "C2–H3": 1.1}, "bader_charge_e": -0.53, "bader_charges_e": {"C1": -0.36, "C2": -0.23, "H3": 0.06}, "work_function_eV": {"the_layer_alone": 3.76, "with_it": 3.68}, "wavenumbers_cm-1": "211 287 416 453 556 695 931 1228 3021", "to_the_nearest_spectators_Å": ["C1–C(l) 3.03", "H3–H(l) 3.04", "C2–C(l) 3.17"], "structure_Å": "C1 0.00 0.00 1.10; C2 -1.31 0.21 1.53; H3 -1.74 0.08 2.53; Rh(s) -1.29 -1.02 -0.17; Rh(s) 1.47 -0.96 0.09; Rh(s) 0.21 1.45 -0.18; Rh(s) -2.46 1.31 0.06; C(l) 1.56 -2.60 1.24; H(l) -1.46 -2.90 3.05; C(l) -3.76 2.20 1.25"}, "run_times": ["a search for a fragment's layers with the learned potential PET-MAD (124 atoms): 2,012 s on 16 vCPUs (AMD EPYC).", "anneals by molecular dynamics, and relaxations with a learned potential, and not DFT (94 atoms): 91 s on one shared H100.", "relaxations with a learned potential, and not DFT, 2 runs (94 to 97 atoms): 1 s each on one shared H100.", "rev-vdW-DF2 relaxation of a slab in our DFT code, 9 runs (94 to 97 atoms): 40 to 222 s each on 16 vCPUs (AMD EPYC, Intel Xeon).", "rev-vdW-DF2 single point on a slab in our DFT code, with a search for lower electronic states, 3 runs (94 to 97 atoms): 53 to 367 s each on 16 vCPUs (AMD EPYC, Intel Xeon).", "a search for a fragment's poses with the learned potential PET-MAD (67 atoms): 129 s on 16 vCPUs (AMD EPYC).", "a search for a fragment's poses among spectators with the learned potential PET-MAD (97 atoms): 272 s on 16 vCPUs (AMD EPYC).", "r²SCAN+rVV10 single point on a slab in our DFT code, with a search for lower electronic states, 2 runs (94 to 97 atoms): 163 to 416 s each on 16 vCPUs (AMD EPYC, Intel Xeon).", "optB88-vdW single point on a slab in our DFT code, with a search for lower electronic states, 2 runs (94 to 97 atoms): 43 to 45 s each on 16 vCPUs (AMD EPYC).", "RPBE single point on a slab in our DFT code, with a search for lower electronic states, 2 runs (94 to 97 atoms): 45 to 118 s each on 16 vCPUs (AMD EPYC, Intel Xeon).", "rev-vdW-DF2 force constants of an adsorbate by finite differences in our DFT code (97 atoms): 671 s on 16 vCPUs (Intel Xeon)."]}